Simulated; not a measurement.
{"formula": "LaYCuGa", "space_group": "F-43m", "property": "optical response and colour of a metal", "method": {"name": "r²SCAN", "program": "dft", "known_error": "In our tests on 21 metals, its reflectance near 633 nm missed the measured one by 4 percentage points in the median, but by 19 to 28 in copper, TiN and AuAl₂, and in an earlier test by 38 in VN."}, "notes": ["The spectrum is that of independent particles, without local fields or spin–orbit coupling. The free electrons' damping isn't calculated, but taken as 0.1 eV. The transitions between bands are smeared by 0.1 eV, and their lifetimes, which would smooth peaks and dips, are left out.", "A reflectance is a flat surface's at normal incidence, and the colour is that of its mirror reflection in daylight. They and ε are means over polarisations. The film is free-standing and has that mean ε, and the sunlight is AM1.5G. The sphere is far smaller than the wavelength, and a value for a range is a mean over photon energy.", "r²SCAN puts the filled d bands of Cu too high, so any transitions from them begin too low, in a true metal by some tenths of an eV. r²SCAN misplaces the f levels of La, so the transitions from or to them are unreliable.", "The lowest plasmon is taken as the first energy at which ε₁ rises through zero with an ε₂ under 2, or under 5 if that zero is sharp. The strongest peak of energy loss can lie far higher. Over 8 eV ε₁ often grazes zero, so the plasmon can be many eV wide, and another zero could have counted. Its energy hasn't been tested against measurement."], "values": {"unscreened_plasma_energy_of_free_electrons_eV": 2.36, "lowest_plasmon_eV": 12.33, "interband_onset_eV": null, "reflectance_percent": {"450 nm": 52, "550 nm": 50, "633 nm": 52, "650 nm": 54}, "permittivity_at_633_nm": {"ε1": -1.1, "ε2": 17}, "interband_ε2": {"0.5 eV": 33, "0.75 eV": 78, "1 eV": 34, "1.25 eV": 26, "1.5 eV": 24, "2 eV": 16, "3 eV": 14, "5 eV": 8.7}, "plasmonic_quality_−ε1/ε2_at_633_nm": 0.07, "colour_CIELAB": {"L*": 76, "a*": 1, "b*": -1, "C*": 1}, "sunlight_absorbed_by_an_opaque_piece_percent": 44, "daylight_through_a_10_nm_film_percent": 26, "absorption_of_a_small_sphere_in_water_um2_per_um3": {"400 to 700 nm": 16, "700 to 1350 nm": 5.6}, "mean_interband_ε2_from_800_to_2500_nm": 39}, "structure": {"cell": {"a": 7.274}, "sites": [["La", "4a", 0, 0, 0], ["Y", "4b", 0.5, 0.5, 0.5], ["Cu", "4c", 0.25, 0.25, 0.25], ["Ga", "4d", 0.75, 0.75, 0.75]], "relaxed_in": "r²SCAN", "starting_structure": "a calculated one from the Alexandria database"}, "ground_state": {"method": "r²SCAN", "program": "dft", "energy_above_hull_meV_per_atom": 86, "magnetic_order": "none"}, "notes_on_the_results": {"notes": ["The mean ε₁ first rises through zero at 0.41 eV, but with an ε₂ of 46 that is too damped to count as a plasmon. The lowest zero that is sharp, or has little loss, is the plasmon at 12.33 eV.", "Up to 8 eV, the mean ε₂ of the transitions between bands has a local peak of 78 at 0.8 eV. It is already over 1 at 0.3 eV, the lowest energy that is looked at, so no onset is given. A clear window, in which it stays under 1 just above the plasmon, is looked for only where the plasmon lies under 5 eV.", "Between 0.5 and 5 eV, a small sphere of it in water absorbs with its most prominent peak at 3.68 eV, where its cross-section for each volume is 48 μm² per μm³ and ε is −1.6 + 7.7i. By 5 eV that cross-section has risen further, to 61. The sphere's plasmon needs ε₁ near −3.5 and a small ε₂."]}, "run_times": {"this_property": ["r²SCAN single point with independent-particle optics (4 atoms, 9×9×9 k-mesh, 72 bands, k·p interpolation between the k-points): 28 s on 4 vCPUs (AMD EPYC)."]}}